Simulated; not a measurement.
{"formula": "TaCoRhGa", "space_group": "F-43m", "property": "orbital make-up of the electronic states", "method": {"name": "r²SCAN, with Löwdin's projections of the states", "program": "our DFT code", "known_error": "In our tests on 61 crystals, our DFT code and VASP agreed within 0.05 eV on a centre and 1 point on a share nine times in ten, but another choice of orbitals often changes a share by 10 to 60% of itself, and typically moves a centre by 0.1 eV, or by 0.3 for an early metal's d and 0.7 for a metal's p."}, "notes": ["Our DFT code projects the states on free atoms' orbitals, made orthogonal by Löwdin's method, and our own script averages over energy, so counts and shares are approximate.", "A shell's centre is the mean energy of the middle 80% of its filled states, over all its element's atoms, and its marks are the means around their 10% and 90% points. Its count includes its share of the bonds, so a formally empty shell has one too.", "Energies are from the Fermi level, and states are counted down to −12 eV, or −17 for Ta 5d, Ga 4s and Ga 4p. A shell may have gaps between its marks, so its centre is a mean and needn't be a level. Weight in a distant band can pull a mark far out, and the centre too.", "Densities of states are of both spins, and are converged to about 5%, except beside narrow peaks and in dips. Those at the Fermi level are averaged over about 0.1 eV, so beside a steep edge they take in its tail.", "The rest of the states lies in shells that aren't named, such as most elements' outer s, or in no orbital, as between the atoms. Most metals' empty p shells aren't projected on, so their neighbours' counts and shares take in part of that weight.", "These states are calculated without spin–orbit coupling, which would split Ta 5d.", "The remaining notes are on the crystal's structure and ground state.", "r²SCAN puts the magnetic metals Cr, Fe and Co too low in energy beside many of their compounds, so one that has been made can seem unstable, most of all where that element is among its competing phases.", "r²SCAN can give a metal moments that are too large, or that the real one lacks, and can choose the wrong order."], "caution": "The crystal's structure or ground state is in some doubt; see the notes after the results.", "structure": {"cell": {"a": 6.089}, "sites": [["Ta", "4a", 0, 0, 0], ["Co", "4c", 0.25, 0.25, 0.25], ["Rh", "4d", 0.75, 0.75, 0.75], ["Ga", "4b", 0.5, 0.5, 0.5]], "relaxed_in": "r²SCAN", "starting_structure": "a calculated one from the Alexandria database"}, "values": {"filled_shells": {"Ta 5d": {"electrons_per_atom": 3.9, "centre_eV": -3.38, "lower_mark_eV": -6.3, "upper_mark_eV": -0.8}, "Co 3d": {"electrons_per_atom": 7.8, "centre_eV": -2.67, "lower_mark_eV": -4.6, "upper_mark_eV": -1.2}, "Rh 4d": {"electrons_per_atom": 8.2, "centre_eV": -3.74, "lower_mark_eV": -5.5, "upper_mark_eV": -1.8}, "Ga 4s": {"electrons_per_atom": 1.1, "centre_eV": -8.01, "lower_mark_eV": -9.5, "upper_mark_eV": -3.3}, "Ga 4p": {"electrons_per_atom": 2.6, "centre_eV": -4.04, "lower_mark_eV": -6.6, "upper_mark_eV": -1.2}}, "states_at_the_fermi_level_per_eV_per_atom": 0.14, "mean_states_per_eV_per_atom_in_ranges_from_the_fermi_level": {"−1.5 to 0 eV": 0.56, "−0.3 to 0 eV": 0.23, "0 to 0.3 eV": 0.095, "0 to 1.5 eV": 0.62}, "shares_at_the_fermi_level_percent": {"Ta 5d": 46, "Rh 4d": 19, "Co 3d": 17, "Ga 4p": 10, "the rest": 7}, "states_at_the_fermi_level_per_eV_per_atom_of_its_element": {"Ta 5d": 0.27, "Co 3d": 0.1, "Rh 4d": 0.11, "Ga 4s": 0.003, "Ga 4p": 0.057}}, "ground_state": {"method": "r²SCAN", "program": "our DFT code", "energy_above_hull_meV_per_atom": 38, "magnetic_order": "ferromagnetic"}, "notes_on_the_results": {"notes": ["Within 1.5 eV of the Fermi level the density of states, per eV and atom and averaged over about 0.1 eV, is highest (1.28) at the lower end of that range. Within 1.5 eV of the Fermi level it is lowest (0.086) at +0.20 eV.", "The remaining notes are on the crystal's structure and ground state.", "The crystal's relaxation moved far from the starting structure.", "The crystal's relaxation began in space group I-4m2 with 4 atoms in the primitive cell, and ended within 0.03 Å of the higher symmetry of space group F-43m.", "The gap depends on the magnetic order: on the k-points of the final runs in r²SCAN, an order with opposed spins at +16.5 meV per Co has a gap of about 0.3 eV, where the given order has none."]}, "run_times": {"this_property": ["Our DFT code, r²SCAN single point with density of states (4 atoms, 12×12×12 k-mesh, 22×22×22 k-mesh for the density of states, spin-polarised): 47 s on 16 vCPUs (AMD EPYC)."]}}